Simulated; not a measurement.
{"formula": "MgIn2Te4", "space_group": "I-4", "property": "refractive index and optical absorption", "method": {"name": "r²SCAN with spin–orbit coupling, by independent particles, with the shift that would give HSE06's gap without the coupling, and without excitons, local fields or phonons", "program": "dft", "known_error": "In our tests it missed 15 measured gaps of compounds of Tl, Pb or Bi by 0.4 eV on average, mostly too low, and eight refractive indices were 4% too high."}, "notes": ["Each transition is smeared by 0.1 eV, which limits how well an onset is placed.", "The onsets share the error of HSE06's gap. In our tests on 150 semiconductors to which it gave 1 to 4 eV, HSE06 missed the measured gap by 0.3 eV on average, and was up to about 1 eV too narrow in ionic ones.", "The remaining notes are on the crystal's structure and ground state.", "The gap in r²SCAN+rVV10 is typically 20 to 30% too narrow, by our tests.", "With spin–orbit coupling a gap in r²SCAN+rVV10 is usually too narrow, so it needn't be nearer the real one than the gap without."], "caution": "Some of these results are doubtful; see the notes after them.", "values": {"refractive_index_at_long_wavelengths": 2.77, "electronic_permittivity": 7.68, "refractive_index_at_589_nm": 3.3, "refractive_index_at_589_nm_by_polarisation": {"across c": 3.31, "along c": 3.28}, "birefringence_at_long_wavelengths": 0.02, "birefringence_at_589_nm": 0.024, "abbe_number": null, "onset_of_direct_absorption_at_1_per_μm_eV": 1.83, "onset_above_band_gap_eV": 0.08, "onset_of_direct_absorption_at_10_per_μm_eV": 2.46, "direct_absorption_at_589_nm_per_μm": 2.8, "efficiency_of_an_ideal_solar_cell_0.5_μm_thick_by_direct_absorption_percent": 25.3}, "structure": {"cell": {"a": 6.28, "c": 12.486}, "sites": [["Mg", "2a", 0, 0, 0], ["In", "2b", 0, 0, 0.5], ["In", "2c", 0, 0.5, 0.25], ["Te", "8g", 0.2273, 0.273, 0.6359]], "relaxed_in": "r²SCAN+rVV10", "starting_structure": "a calculated one from the Materials Project"}, "ground_state": {"method": "r²SCAN+rVV10", "program": "dft", "energy_above_hull_meV_per_atom": 0, "magnetic_order": "none"}, "notes_on_the_results": {"notes": ["Every transition is moved up by 0.30 eV, which without the coupling would make the least direct gap 2.03 eV, as in HSE06. The coupling narrows r²SCAN's least direct gap by 0.27 eV, to 1.46 eV, which the shift makes 1.75 eV. It narrows r²SCAN's band gap by 0.27 eV, and the same change turns the 2.03 eV in HSE06 into 1.75 eV.", "The polarisations' onsets lie close together: their spread, from where one reaches 1 per μm to where all do, is 0.03 eV.", "Up to 9 eV, the mean ε₂, smoothed, has peaks of 7.3 at 2.8 eV and 11 at 5.2 eV.", "Light of 589 nm lies above the direct gap, so the index there is the real part of a complex one, which we haven't tested and which can change fast with the wavelength. The mean index rises by 0.5322 from 656 to 486 nm, for an Abbe number of 4.3, which doesn't count, since the crystal absorbs at or near those wavelengths.", "Sunlight (AM1.5G) offers 21.0 mA/cm² above the band gap of 1.75 eV, of which a film 500 nm thick on a mirror, with no reflection at its front, absorbs 18.9. With only the radiative loss of a perfect absorber with that gap, a film's efficiency would be 25.3%.", "Without the coupling, by the same functional and shift, absorption would reach 1 per μm at 2.06 eV, which is 0.03 eV above its band gap of 2.03 eV; at 589 nm the absorption would be 1.7 per μm and the index 3.29; a film's efficiency would be 20.9%."]}, "run_times": {"this_property": ["r²SCAN single point, 2 runs (7 atoms): 8 s (36 k-points) and 12 s (144 k-points) on 4 vCPUs (AMD EPYC).", "r²SCAN single point with band energies, 2 runs (7 atoms, 36 k-points): 11 s (bands at 13 k-points) and 16 s (bands at 49 k-points) on 4 vCPUs (AMD EPYC).", "HSE06 single point with band energies (7 atoms, 4×4×4 k-mesh, bands at 2 k-points): 37 s on 16 vCPUs (AMD EPYC).", "r²SCAN+SOC single point with band energies (7 atoms, 36 k-points, with a search for the band edges over many further k-points): 12 s on 16 vCPUs (AMD EPYC).", "r²SCAN+SOC single point with independent-particle optics (7 atoms, 4×4×4 k-mesh, 16×16×16 k-mesh for the optics, 86 empty bands): 17 min on 32 vCPUs (AMD EPYC).", "r²SCAN single point with independent-particle optics (7 atoms, 4×4×4 k-mesh, 16×16×16 k-mesh for the optics, 43 empty bands): 3.3 min on 16 vCPUs (AMD EPYC).", "r²SCAN single point with independent-particle optics (7 atoms, 75 k-points, 43 empty bands): 2.0 min on 4 vCPUs (AMD EPYC).", "Together these used 10 vCPU-hours."]}}